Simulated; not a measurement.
{"formula": "Rb2NaZrOF5", "space_group": "I4mm", "property": "effective masses", "method": {"name": "r²SCAN without spin–orbit coupling or phonons, as the bare bands' conductivity masses, averaged over each edge's carriers at 300 K", "program": "The DFT code and BoltzTraP2 26.3.1"}, "notes": ["A carrier's mass is the harmonic mean over directions.", "The distance to the next band is the least at one k-point, among the states within 0.1 eV of the edge.", "A density-of-states mass gives the effective density of states at 300 K, and can lie under the conductivity mass where a band isn't parabolic.", "The remaining notes are on the crystal's structure and ground state.", "The gap of a halide in r²SCAN is typically 25 to 35% too narrow, by our tests."], "caution": "Some of these results are doubtful; see the notes after them.", "values": {"electron_mass_mₑ": 12, "electron_masses_by_direction_mₑ": {"in the ab plane": 9.4, "along c": 22}, "electron_density_of_states_mass_mₑ": 8.6, "effective_density_of_conduction_states_at_300_K_per_cm3": 6.3e+20, "conduction_bottom_at": "Γ", "distance_to_the_next_conduction_band_eV": 0.34, "hole_mass_mₑ": 6.1, "hole_masses_by_direction_mₑ": {"in the ab plane": 4.8, "along c": 13}, "hole_density_of_states_mass_mₑ": 11, "effective_density_of_valence_states_at_300_K_per_cm3": 9.2e+20, "valence_top_at": "Γ", "distance_to_the_next_valence_band_eV": 0.0}, "structure": {"cell": {"a": 6.135, "c": 8.763}, "sites": [["Rb", "4b", 0, 0.5, 0], ["Na", "2a", 0, 0, 0.2393], ["Zr", "2a", 0, 0, 0.7622], ["O", "2a", 0, 0, 0.9738], ["F", "2a", 0, 0, 0.5087], ["F", "8c", 0.2372, 0.2372, 0.7382]], "relaxed_in": "r²SCAN", "starting_structure": "a calculated one from the Alexandria database"}, "ground_state": {"method": "r²SCAN", "program": "dft", "energy_above_hull_meV_per_atom": 11, "magnetic_order": "none"}, "notes_on_the_results": {"notes": ["Two bands meet at the valence top, to within 5 meV."], "on_the_method": {"known_error": "We have no test on bands as narrow as its electrons' and holes', whose masses depend strongly on the functional, and whose real carriers often hop as small polarons."}}, "run_times": {"this_property": ["r²SCAN single point with band energies, 2 runs (10 atoms, 75 k-points): 10 s (bands at 40 k-points) and 12 s (bands at 53 k-points) on 4 vCPUs (Intel Xeon).", "r²SCAN single point with band energies, 3 runs (10 atoms, 75 k-points): from 11 s (bands at 171 k-points) to 31 s (bands at 320 k-points) on 16 vCPUs (Intel Xeon), summing to 57 s.", "BoltzTraP2, band interpolation and Boltzmann transport (10 atoms, 5 bands, 240 irreducible k-points): 5 s on 4 vCPUs (Intel Xeon).", "Together these used 17 vCPU-minutes."]}}